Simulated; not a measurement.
{"formula": "CaLaON", "space_group": "P4/mmm", "property": "Seebeck coefficient against doping and temperature", "of": {"carriers": "electrons"}, "method": {"name": "Boltzmann equation at a constant relaxation time, on r²SCAN's bands with spin–orbit coupling", "program": "The DFT code and BoltzTraP2 26.3.1", "known_error": "In our tests on 18 doped crystals with gaps under 1 eV in r²SCAN, it missed 76 measured coefficients by 24 μV/K in the median, and nine in ten by under 100."}, "notes": ["BoltzTraP2 interpolated the bands from 264 k-points that symmetry leaves distinct, and misses further points near the edges by about 1 meV.", "The undoped values hang on the gap, and the coefficient above all on the assumption that electrons and holes have the same relaxation time. At 300 K they hold only for a perfect crystal, since a real one's defects can outnumber so few carriers.", "Each mass is that of one parabolic band with as many electrons and the same conductivity or Seebeck coefficient. Those are of the electrons alone, and count the undoped crystal's own among them.", "The values without an axis are for grains of all orientations side by side.", "While one sign of carrier conducts, the coefficient depends on how the relaxation time changes with energy, and not on its length. The second set of values has scattering in proportion to the density of states, which in doped crystals missed measurements by more, nearly always falling short, and sometimes had the wrong sign.", "Doping only moves the Fermi level in the static crystal's bands, which is crude at 10²¹ per cm³. Phonon drag and polarons are left out, and whether the crystal can be so doped or so heated isn't calculated."], "caution": "Some of these results are doubtful; see the notes after them.", "structure": {"cell": {"a": 3.635, "c": 5.031}, "sites": [["Ca", "1a", 0, 0, 0], ["La", "1d", 0.5, 0.5, 0.5], ["O", "1c", 0.5, 0.5, 0], ["N", "1b", 0, 0, 0.5]], "relaxed_in": "r²SCAN", "starting_structure": "a calculated one from the Open Quantum Materials Database"}, "values": {"net_doping_per_cm3": [1e+18, 1e+19, 1e+20, 1e+21], "seebeck_coefficient_microvolt_per_K": {"300 K": [-402, -213, -71, -33], "600 K": [-158, -281, -142, -64], "900 K": [-86, -170, -198, -92]}, "seebeck_coefficient_with_scattering_by_density_of_states_microvolt_per_K": {"300 K": [-351, -168, -40, -14], "600 K": [-236, -233, -77, -27], "900 K": [-170, -190, -114, -40]}, "seebeck_coefficient_by_axis_microvolt_per_K": {"a": {"300 K": [-402, -213, -70, -31], "600 K": [-152, -278, -137, -60], "900 K": [-69, -156, -189, -87]}, "c": {"300 K": [-404, -216, -79, -41], "600 K": [-221, -312, -186, -79], "900 K": [-254, -301, -262, -110]}}, "conductivity_over_relaxation_time_1e18_per_ohm_m_s": {"300 K": [0.071, 0.7, 6.5, 54], "600 K": [0.26, 0.71, 6.3, 54], "900 K": [1.2, 1.4, 6.2, 53]}, "conductivity_over_relaxation_time_by_axis_1e18_per_ohm_m_s": {"a": {"300 K": [0.098, 0.96, 8.9, 64], "600 K": [0.35, 0.97, 8.5, 64], "900 K": [1.6, 1.9, 8.1, 63]}, "c": {"300 K": [0.017, 0.17, 1.7, 35], "600 K": [0.065, 0.19, 1.9, 35], "900 K": [0.33, 0.42, 2.3, 34]}}, "undoped_seebeck_coefficient_microvolt_per_K": {"300 K": -133, "600 K": -89, "900 K": -74}, "undoped_seebeck_coefficient_with_scattering_by_density_of_states_microvolt_per_K": {"300 K": -277, "600 K": -205, "900 K": -166}, "undoped_seebeck_coefficient_by_axis_microvolt_per_K": {"a": {"300 K": -140, "600 K": -82, "900 K": -57}, "c": {"300 K": -66, "600 K": -160, "900 K": -247}}, "undoped_conductivity_over_relaxation_time_1e18_per_ohm_m_s": {"300 K": 0.0049, "600 K": 0.24, "900 K": 1.2}, "undoped_conductivity_over_relaxation_time_by_axis_1e18_per_ohm_m_s": {"a": {"300 K": 0.0068, "600 K": 0.33, "900 K": 1.6}, "c": {"300 K": 0.0013, "600 K": 0.06, "900 K": 0.32}}, "undoped_carriers_of_each_sign_per_cm3": {"300 K": 4.3e+16, "600 K": 2.3e+18, "900 K": 1.2e+19}, "fermi_level_above_the_conduction_band_bottom_eV": {"300 K": [-0.06, 0.01, 0.15, 0.47], "600 K": [-0.11, -0.04, 0.13, 0.46], "900 K": [-0.11, -0.08, 0.09, 0.44]}, "conductivity_mass_in_electron_masses": {"300 K": [0.4, 0.4, 0.43, 0.52], "600 K": [0.42, 0.42, 0.45, 0.52], "900 K": [0.45, 0.45, 0.46, 0.53]}, "seebeck_mass_in_electron_masses": {"300 K": [0.5, 0.5, 0.53, 1.1], "600 K": [0.54, 0.54, 0.61, 1.1], "900 K": [0.64, 0.64, 0.71, 1.1]}, "highest_power_factor_over_relaxation_time_1e10_W_per_m_K2_s": {"300 K": 6.3, "600 K": 22, "900 K": 45}, "doping_at_that_power_factor_per_cm3": {"300 K": 6e+20, "600 K": 8e+20, "900 K": 1e+21}, "seebeck_coefficient_at_that_power_factor_microvolt_per_K": {"300 K": -43, "600 K": -71, "900 K": -92}, "with_a_coefficient_of_at_least_100_microvolt_per_K": {"highest_power_factor_over_relaxation_time_1e10_W_per_m_K2_s": {"300 K": 3.7, "600 K": 18, "900 K": 45}, "doping_at_that_power_factor_per_cm3": {"300 K": 3e+19, "600 K": 3e+20, "900 K": 8e+20}, "seebeck_coefficient_at_that_power_factor_microvolt_per_K": {"300 K": -128, "600 K": -100, "900 K": -100}}, "gap_of_these_bands_eV": 0.29}, "ground_state": {"method": "r²SCAN", "program": "dft", "energy_above_hull_meV_per_atom": 71, "magnetic_order": "none"}, "notes_on_the_results": {"notes": ["The undoped crystal's own electrons and holes change the coefficient by 10 μV/K or more up to 10¹⁹ per cm³ at 600 K and up to 10¹⁹ at 900 K, and the second set's often at heavier doping and lower temperature too. Those values hang on the gap, and on giving electrons and holes the same relaxation time. r²SCAN usually makes a gap too narrow. HSE06 gives these bands a gap of 0.90 eV.", "The bands have a gap of 0.29 eV, against a gap of 0.44 eV without spin–orbit coupling. r²SCAN puts empty f bands too low and filled ones too high, so these results would be unreliable if the narrow f bands of La lay near a band edge, which this calculation doesn't tell.", "Within 0.3 eV of their bottom, the conduction bands have minima at Γ (one valley), at M (one valley, 0.24 eV higher) and at M (one valley, 0.27 eV higher). Valleys with a barrier of under 15 meV between them count as one.", "The highest power factor is sought among the dopings of 10¹⁷ to 10²¹ per cm³ that give the coefficient the carriers' own sign, and leave the Fermi level within 0.5 eV of the gap. At 900 K it is still rising at one of those limits. At 300, 600 and 900 K its coefficient is under 100 μV/K in size, so the carriers' own conduction of heat would leave a poor thermoelectric.", "The remaining notes are on the crystal's structure and ground state.", "In r²SCAN, a gap as narrow as this crystal's is often half the real one, or less."]}, "run_times": {"this_property": ["r²SCAN+SOC single point with band energies, 2 runs (4 atoms, 256 k-points): 20 s (bands at 97 k-points) and 26 s (bands at 72 k-points) on 4 vCPUs (Intel Xeon).", "r²SCAN+SOC single point with band energies (4 atoms, 256 k-points, bands at 127 k-points): 11 s on 16 vCPUs (Intel Xeon).", "BoltzTraP2, band interpolation and Boltzmann transport (4 atoms, 5 bands, 264 irreducible k-points): 5 s on 4 vCPUs (AMD EPYC).", "BoltzTraP2, band interpolation and search for valleys (4 atoms, 5 bands, 264 irreducible k-points): 3 s on 4 vCPUs (AMD EPYC).", "Together these used 6.5 vCPU-minutes."]}}